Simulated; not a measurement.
{"formula": "TiIr5Ga4", "space_group": "P4/mmm", "property": "Mössbauer parameters", "of": {"nucleus": "193Ir"}, "method": {"name": "r²SCAN", "program": "dft", "known_error": "These runs use the DFT code's usual PAW data, as the ground state did."}, "notes": ["The hyperfine field rests on the calculated magnetic order, leaves out its orbital and dipolar parts, which can be as large, and isn't given as a value. It has hardly been tested at this nucleus, and may be several times off.", "Spin–orbit coupling is left out, which can move the gradients at and beside Ir. In our tests it moved some heavy elements' by next to nothing, and Bi's in Bi₂Se₃ by over half.", "The gradients are those of the magnetic state, whose order, uneven filling of the orbitals or slight distortion can give a site a gradient or an asymmetry that the structure's symmetry forbids."], "caution": "The crystal's structure or ground state is in some doubt; see the notes after the results.", "values": {"sites": {"Ir1": {"isomer_shift_mm_per_s": -1.28, "quadrupole_splitting_mm_per_s": -1.5, "Vzz_1e21_V_per_m2": -9.71, "asymmetry": 0, "Vzz_axis": "along c", "contact_hyperfine_field_T": null}, "Ir2": {"isomer_shift_mm_per_s": 0.18, "quadrupole_splitting_mm_per_s": -1.36, "Vzz_1e21_V_per_m2": -8.8, "asymmetry": 0, "Vzz_axis": "along c", "contact_hyperfine_field_T": null}, "Ir3": {"isomer_shift_mm_per_s": -1.27, "quadrupole_splitting_mm_per_s": -1.37, "Vzz_1e21_V_per_m2": -8.91, "asymmetry": 0, "Vzz_axis": "along c", "contact_hyperfine_field_T": null}}, "mean_isomer_shift_mm_per_s": -0.69}, "structure": {"cell": {"a": 3.089, "c": 14.797}, "sites": [["Ti", "1a", 0, 0, 0], ["Ir", "1d", 0.5, 0.5, 0.5], ["Ir", "2h", 0.5, 0.5, 0.1002], ["Ir", "2h", 0.5, 0.5, 0.3002], ["Ga", "2g", 0, 0, 0.202], ["Ga", "2g", 0, 0, 0.4002]], "relaxed_in": "r²SCAN", "starting_structure": "a calculated one from the Alexandria database"}, "ground_state": {"method": "r²SCAN", "program": "dft", "energy_above_hull_meV_per_atom": 94, "magnetic_order": "antiferromagnetic", "kind_of_order_is_decided_in_this_method": false}, "notes_on_the_results": {"notes": ["The parameters are for atoms at rest. Velocities are for the γ ray of 73 keV. The splitting has the sign of eQVzz, for the ground level's tabulated quadrupole moment Q of +751 mb (Stone, IAEA, INDC(NDS)-0833, 2021). A site's number counts its element's sites in the structure's order.", "At Ir1 the calculation gives a contact hyperfine field of size 6.6 T.", "At Ir2 the calculation gives a contact hyperfine field of size 45.1 T.", "At Ir3 the calculation gives a contact hyperfine field of size 20.3 T.", "By Löwdin's projections in the DFT code, Ir1's d orbitals hold 8.14 electrons, and dxy + dx²−y² − (dxz + dyz)/2 − dz² is +0.01, with z along the axis of Vzz; Ir2's d orbitals hold 8.06 electrons, and dxy + dx²−y² − (dxz + dyz)/2 − dz² is +0.03, with z along the axis of Vzz; Ir3's d orbitals hold 8.15 electrons, and dxy + dx²−y² − (dxz + dyz)/2 − dz² is +0.01, with z along the axis of Vzz. These counts move charge from anions to cations, so they compare only between sites with like neighbours, and to about 0.03 electron. A positive imbalance makes Vzz more positive, but uneven p orbitals, which aren't counted, often outweigh it.", "The isomer shift is against Ir metal, from the density at the nucleus by a straight line that is fitted to the measured shifts of 7 sites. So few sites make the known error itself unsure, and five of them are complex ions, which we calculated in salts of our own choice.", "The remaining notes are on the crystal's structure and ground state.", "The magnetic order is undecided, since the lowest states are too close to rank with confidence. DFT often gives a metal weak moments that the real one lacks, so this one's may not be real.", "Spin–orbit coupling takes the ground state's largest spin moment from 0.18 to 0.09 μB."]}, "run_times": {"this_property": ["r²SCAN single point with electric field gradients (20 atoms, 900 k-points, spin-polarised): 4.5 min on 16 vCPUs (Intel Xeon).", "r²SCAN single point with electric field gradients on a coarser k-mesh as a check (20 atoms, 324 k-points, spin-polarised): 4.2 min on 4 vCPUs (Intel Xeon).", "r²SCAN single point (20 atoms, 338 k-points, spin-polarised): 54 s on 16 vCPUs (AMD EPYC).", "Together these used 1.7 vCPU-hours."]}}